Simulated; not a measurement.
{"formula": "C15H11N3O6", "space_group": "P-1", "property": "electric field gradients and quadrupole couplings", "method": {"name": "r²SCAN+rVV10", "program": "dft", "known_error": "In our tests on 74 crystals, 83 quadrupole couplings of various elements lay typically 10% from the measured ones, and within 25% four times in five, though small ones can be far off."}, "notes": ["The gradients are for atoms at rest. Vzz is the tensor's principal value of largest size. A coupling is the size of eQVzz/h, for the isotope's tabulated quadrupole moment Q (Stone, IAEA, INDC(NDS)-0833, 2021). A site's number counts its element's sites in the structure's order.", "Our tests had no ²H, and no ¹⁴N in a molecule. Where water or a CH₃, NH₃ or NH₄ group turns, a measured coupling is an average, and can be far smaller.", "The remaining notes are on the crystal's structure and ground state.", "In a crystal of molecules, the gap in r²SCAN+rVV10 was typically 35 to 45% narrower than by G₀W₀ in our tests."], "caution": "Some of these results are doubtful; see the notes after them.", "values": {"sites": {"C1": {"Vzz_1e21_V_per_m2": 3.01, "asymmetry": 0.14}, "C2": {"Vzz_1e21_V_per_m2": 2.85, "asymmetry": 0.02}, "C3": {"Vzz_1e21_V_per_m2": 2.37, "asymmetry": 0.4}, "C4": {"Vzz_1e21_V_per_m2": 2.53, "asymmetry": 0.39}, "C5": {"Vzz_1e21_V_per_m2": -2.62, "asymmetry": 0.2}, "C6": {"Vzz_1e21_V_per_m2": -2.65, "asymmetry": 0.27}, "C7": {"Vzz_1e21_V_per_m2": -2.9, "asymmetry": 0.71}, "C8": {"Vzz_1e21_V_per_m2": 3.14, "asymmetry": 0.26}, "C9": {"Vzz_1e21_V_per_m2": -2.86, "asymmetry": 0.6}, "C10": {"Vzz_1e21_V_per_m2": 3.44, "asymmetry": 0.24}, "C11": {"Vzz_1e21_V_per_m2": 2.5, "asymmetry": 0.38}, "C12": {"Vzz_1e21_V_per_m2": 2.47, "asymmetry": 0.49}, "C13": {"Vzz_1e21_V_per_m2": 3.5, "asymmetry": 0.76}, "C14": {"Vzz_1e21_V_per_m2": 3.01, "asymmetry": 0.17}, "C15": {"Vzz_1e21_V_per_m2": 3.77, "asymmetry": 0.17}, "H1": {"Vzz_1e21_V_per_m2": 2.83, "asymmetry": 0.06, "isotope": "2H", "quadrupole_coupling_size_MHz": 0.195, "highest_NQR_line_MHz": 0.149}, "H2": {"Vzz_1e21_V_per_m2": 2.81, "asymmetry": 0.05, "isotope": "2H", "quadrupole_coupling_size_MHz": 0.194, "highest_NQR_line_MHz": 0.148}, "H3": {"Vzz_1e21_V_per_m2": 2.88, "asymmetry": 0.06, "isotope": "2H", "quadrupole_coupling_size_MHz": 0.199, "highest_NQR_line_MHz": 0.152}, "H4": {"Vzz_1e21_V_per_m2": 2.85, "asymmetry": 0.05, "isotope": "2H", "quadrupole_coupling_size_MHz": 0.197, "highest_NQR_line_MHz": 0.15}, "H5": {"Vzz_1e21_V_per_m2": 2.85, "asymmetry": 0.06, "isotope": "2H", "quadrupole_coupling_size_MHz": 0.197, "highest_NQR_line_MHz": 0.151}, "H6": {"Vzz_1e21_V_per_m2": 2.3, "asymmetry": 0.18, "isotope": "2H", "quadrupole_coupling_size_MHz": 0.159, "highest_NQR_line_MHz": 0.126}, "H7": {"Vzz_1e21_V_per_m2": 2.31, "asymmetry": 0.19, "isotope": "2H", "quadrupole_coupling_size_MHz": 0.16, "highest_NQR_line_MHz": 0.127}, "H8": {"Vzz_1e21_V_per_m2": 2.09, "asymmetry": 0.16, "isotope": "2H", "quadrupole_coupling_size_MHz": 0.145, "highest_NQR_line_MHz": 0.114}, "H9": {"Vzz_1e21_V_per_m2": 2.53, "asymmetry": 0.1, "isotope": "2H", "quadrupole_coupling_size_MHz": 0.175, "highest_NQR_line_MHz": 0.136}, "H10": {"Vzz_1e21_V_per_m2": 2.85, "asymmetry": 0.04, "isotope": "2H", "quadrupole_coupling_size_MHz": 0.197, "highest_NQR_line_MHz": 0.149}, "H11": {"Vzz_1e21_V_per_m2": 2.91, "asymmetry": 0.03, "isotope": "2H", "quadrupole_coupling_size_MHz": 0.201, "highest_NQR_line_MHz": 0.153}, "O1": {"Vzz_1e21_V_per_m2": -21.7, "asymmetry": 0.66, "isotope": "17O", "quadrupole_coupling_size_MHz": 13.4, "highest_NQR_line_MHz": 3.76}, "O2": {"Vzz_1e21_V_per_m2": -22.5, "asymmetry": 0.54, "isotope": "17O", "quadrupole_coupling_size_MHz": 13.9, "highest_NQR_line_MHz": 3.97}, "O3": {"Vzz_1e21_V_per_m2": -13.3, "asymmetry": 0.45, "isotope": "17O", "quadrupole_coupling_size_MHz": 8.22, "highest_NQR_line_MHz": 2.38}, "O4": {"Vzz_1e21_V_per_m2": 12.2, "asymmetry": 0.15, "isotope": "17O", "quadrupole_coupling_size_MHz": 7.58, "highest_NQR_line_MHz": 2.26}, "O5": {"Vzz_1e21_V_per_m2": -10.6, "asymmetry": 0.94, "isotope": "17O", "quadrupole_coupling_size_MHz": 6.55, "highest_NQR_line_MHz": 1.75}, "O6": {"Vzz_1e21_V_per_m2": -14.6, "asymmetry": 0.13, "isotope": "17O", "quadrupole_coupling_size_MHz": 9.01, "highest_NQR_line_MHz": 2.69}, "N1": {"Vzz_1e21_V_per_m2": -2.41, "asymmetry": 0.11, "Vzz_axis": "at 61° to its shortest bond (to O)", "isotope": "14N", "quadrupole_coupling_size_MHz": 1.19, "highest_NQR_line_MHz": 0.923}, "N2": {"Vzz_1e21_V_per_m2": 3.76, "asymmetry": 0.93, "Vzz_axis": "at 86° to the line to its nearest atom, an H", "isotope": "14N", "quadrupole_coupling_size_MHz": 1.86, "highest_NQR_line_MHz": 1.82}, "N3": {"Vzz_1e21_V_per_m2": -3.81, "asymmetry": 0.93, "Vzz_axis": "at 89° to the line to its nearest atom, an H", "isotope": "14N", "quadrupole_coupling_size_MHz": 1.88, "highest_NQR_line_MHz": 1.85}}}, "structure": {"cell": {"a": 8.016, "b": 9.01, "c": 9.73, "alpha": 98.37, "beta": 93.82, "gamma": 97.32}, "sites": [["C", "2i", 0.0039, 0.4731, 0.1891], ["C", "2i", 0.013, 0.3183, 0.188], ["C", "2i", 0.0635, 0.7617, 0.7162], ["C", "2i", 0.0837, 0.4458, 0.7147], ["C", "2i", 0.1534, 0.6809, 0.6211], ["C", "2i", 0.1633, 0.5263, 0.6203], ["C", "2i", 0.2818, 0.026, 0.1129], ["C", "2i", 0.2985, 0.0525, 0.9781], ["C", "2i", 0.3063, 0.6037, 0.4516], ["C", "2i", 0.3354, 0.0919, 0.3739], ["C", "2i", 0.3492, 0.1301, 0.2296], ["C", "2i", 0.3828, 0.1913, 0.957], ["C", "2i", 0.3966, 0.2274, 0.8131], ["C", "2i", 0.4363, 0.2667, 0.2056], ["C", "2i", 0.4528, 0.2979, 0.0713], ["H", "2i", 0.0691, 0.5319, 0.1146], ["H", "2i", 0.0539, 0.8803, 0.7152], ["H", "2i", 0.0824, 0.2604, 0.1099], ["H", "2i", 0.0883, 0.326, 0.7136], ["H", "2i", 0.2447, 0.9677, 0.8908], ["H", "2i", 0.2677, 0.8297, 0.4835], ["H", "2i", 0.2927, 0.3753, 0.4848], ["H", "2i", 0.3439, 0.1464, 0.6195], ["H", "2i", 0.3838, 0.6062, 0.3646], ["H", "2i", 0.4792, 0.5953, 0.9446], ["H", "2i", 0.4925, 0.3494, 0.2939], ["O", "2i", 0.0395, 0.8919, 0.1724], ["O", "2i", 0.2305, 0.7655, 0.0851], ["O", "2i", 0.3176, 0.9552, 0.3848], ["O", "2i", 0.3335, 0.1135, 0.7149], ["O", "2i", 0.3455, 0.2012, 0.474], ["O", "2i", 0.4576, 0.3519, 0.7904], ["N", "2i", 0.1777, 0.8831, 0.1274], ["N", "2i", 0.2452, 0.7236, 0.5147], ["N", "2i", 0.2604, 0.4834, 0.5126]], "relaxed_in": "r²SCAN+rVV10", "starting_structure": "a measured one from the Crystallography Open Database"}, "ground_state": {"method": "r²SCAN+rVV10", "program": "dft", "energy_above_hull_meV_per_atom": 289, "magnetic_order": "none"}, "notes_on_the_results": {"notes": ["By Löwdin's projections, N1's p orbital along the axis of Vzz holds 1.13 electrons, and the two across it 1.05 each on average; N2's p orbital along the axis of Vzz holds 1.17 electrons, and the two across it 1.40 each on average; N3's p orbital along the axis of Vzz holds 1.47 electrons, and the two across it 1.26 each on average. These counts move charge from anions to cations, so they compare only between sites with like neighbours, and to about 0.03 electron. In our tests such counts followed large changes of a gradient, but not always those of about 10%.", "Where the asymmetry is near 1, Vzz's sign and axis say little.", "The remaining notes are on the crystal's structure and ground state.", "Its volume ends 6% smaller than in the measured structure from which it began. The calculation leaves out thermal and zero-point expansion."]}, "run_times": {"this_property": ["r²SCAN+rVV10 single point with electric field gradients (70 atoms, 60 k-points): 46 s on 16 vCPUs (Intel Xeon).", "r²SCAN+rVV10 single point (70 atoms, 60 k-points): 86 s on 16 vCPUs (Intel Xeon).", "Together these used 35 vCPU-minutes."]}}